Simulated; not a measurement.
{"formula": "Ni3(AsO4)2", "space_group": "P-1", "property": "relaxed structure and formation energy", "method": {"name": "r²SCAN+U (U = 2.4 eV on Ni)", "program": "dft", "known_error": "On oxides and halides with a U in our tests, it missed measured formation enthalpies by 0.03 eV per atom and volumes by 1% on average. Its competing phases and elements may have used any of our builds. Put on one zero, their energies agreed within 0.13 meV per atom in nine of ten, but about one magnetic run in fifty ended in another state."}, "notes": ["DFT took every step of the relaxation. No distortion of lower symmetry was looked for, except any that an order of spins or orbitals brings, so the crystal may be unstable against one.", "The hull is built from a list of measured and predicted phases of these elements, in the same method. Most of those were relaxed by a learned potential and then loosely by DFT, which in a few left the potential's cell as it was.", "The energies of the metals with a U, and of O₂, F₂ and Cl₂, each have a shift that is fitted to measured formation enthalpies.", "A label such as Ni1 counts that element's sites, in the structure's order.", "The formation energy is relative to Ni's fitted energy, black As (not its usual form) and O₂'s fitted energy.", "Its gap is called direct or indirect in the zone of the magnetic cell, which is twice as large as the crystal's primitive cell and folds its bands.", "In our tests on oxides of divalent Mn or Ni, the gap in r²SCAN with a U was mostly too narrow, by up to 1.8 eV.", "r²SCAN+U can choose the wrong magnetic order, or give one to a crystal that really has none."], "caution": "Some of these results are doubtful; see the notes after them.", "structure": {"cell": {"a": 5.037, "b": 5.186, "c": 6.509, "alpha": 60.9, "beta": 78.53, "gamma": 70.4}, "sites": [["Ni", "1a", 0, 0, 0], ["Ni", "2i", 0.2532, 0.1656, 0.3653], ["As", "2i", 0.3664, 0.375, 0.7745], ["O", "2i", 0.1731, 0.7247, 0.5902], ["O", "2i", 0.2011, 0.2281, 0.0426], ["O", "2i", 0.3185, 0.5993, 0.196], ["O", "2i", 0.3403, 0.1168, 0.6861]], "relaxed_in": "r²SCAN+U (U = 2.4 eV on Ni)", "before_relaxation": {"source": "a calculated one from the Open Quantum Materials Database", "space_group": "P-1", "cell": {"a": 5.017, "b": 5.319, "c": 6.435, "alpha": 68.12, "beta": 83.64, "gamma": 68.67}, "sites": [["Ni", "1a", 0, 0, 0], ["Ni", "2i", 0.2682, 0.2226, 0.3269], ["As", "2i", 0.3642, 0.3634, 0.7738], ["O", "2i", 0.1458, 0.7021, 0.6284], ["O", "2i", 0.2226, 0.2155, 0.0274], ["O", "2i", 0.3073, 0.6255, 0.1809], ["O", "2i", 0.3695, 0.1294, 0.6432]]}}, "values": {"formation_energy_eV_per_atom": -1.355, "energy_above_hull_meV_per_atom": 59, "band_gap_eV": 3.0, "gap_is_direct": true, "least_direct_gap_eV": 3.0, "density_g_per_cm3": 5.39, "volume_Å3_per_atom": 10.76, "magnetic_order": "antiferromagnetic", "kind_of_order_is_decided_in_this_method": true, "net_moment_μB_per_formula_unit": 0.0, "dimensions_of_bonding": 3, "is_polar": false, "nearest_neighbours_Å": {"As–O": 1.68, "Ni–O": 1.93}, "neighbours": {"Ni1": "6 O (2 at 1.93, 2 at 2.13 and 2 at 2.36 Å) [NiO₆ octahedron, uneven bonds, angles 73 to 107°]", "Ni2": "6 O at 2.02 to 2.16 Å [NiO₆ octahedron, angles 77 to 102°]", "As": "4 O at 1.68 to 1.74 Å [AsO₄ tetrahedron, angles 97 to 122°]", "O1, O2 and O3": "1 As at 1.68 to 1.70 Å and 2 Ni at 1.93 to 2.16 Å", "O4": "1 As at 1.74 Å and 3 Ni (1 at 2.10, 1 at 2.15 and 1 at 2.36 Å)"}, "shortest_distances_of_other_pairs_Å": {"Ni–Ni": 2.85}, "lowest_mixture_of_other_formulas": [{"formula": "Ni17O4(AsO6)2(AsO4)4", "space_group": "P2_1/c", "share_of_atoms": 0.604, "formation_energy_eV_per_atom": -1.373, "structure_is_from": "the Materials Project"}, {"formula": "NiAs2O6", "space_group": "P-31m", "share_of_atoms": 0.396, "formation_energy_eV_per_atom": -1.414, "structure_is_from": "the Materials Project"}], "energy_above_that_mixture_meV_per_atom": 34}, "measured": ["Measured on Ni3(AsO4)2 (monoclinic, P21/c): density 5.37 g/cm³.", "Measured on Ni3(AsO4)2 (xanthiosite, P21/c): density 5.47 g/cm³.", "Measured on Ni3(AsO4)2 (xanthiosite, P21/c): density 5.388 g/cm³ (calculated from X-ray cell).", "Measured on Ni3(AsO4)2 (phase not stated): formation enthalpy -1849.3 kJ/mol (298.15 K).", "Measured on Ni3(AsO4)2 (phase not stated): formation enthalpy -1849.3 kJ/mol, or -1.4744 eV/atom (298.15 K).", "Measured on Ni3(AsO4)2 (phase not stated): formation enthalpy -1.4744 eV/atom (298.15 K).", "Measured on Ni3As2O8 (Cmce): volume 10.51 Å³/atom (diffraction)."], "notes_on_the_results": {"notes": ["Through its 6 O, Ni1 shares edges with 2 As, and corners with 8 Ni (Ni–O–Ni 118 to 130°) and 2 As. Through its 6 O, Ni2 shares edges with 2 Ni, and corners with 4 Ni (Ni–O–Ni 118 to 130°) and 6 As. Through its 4 O, As shares an edge with 1 Ni, and corners with 7 Ni.", "Started from a learned potential's guess instead, DFT relaxes the crystal into another form, which isn't clearly lower.", "The crystal lies 59 meV per atom above another structure of this formula, a measured one (COD 9007685) in space group Cmce. That structure has a formation energy of −1.414 eV per atom and 10.5 Å³ per atom, and is listed with 26 atoms in its primitive cell. On its own mesh of k-points, that structure's gap is 3.1 eV in r²SCAN+U (a full calculation may find another magnetic order, and a gap that differs by about 1 eV).", "Occupations of the d shells' natural orbitals, out of 1 for each spin, with U = 2.4 eV on Ni: Ni1, majority 1.00 × 4, 0.99 and minority 1.00 × 2, 0.99, 0.17, 0.09; Ni2, majority 1.00 × 3, 0.99 × 2 and minority 1.00 × 3, 0.13, 0.12."]}, "run_times": {"relaxation_and_ground_state": ["The learned potential PET-OMat, first guess at the structure, which DFT may not use (13 atoms): 12 s on 4 vCPUs (AMD EPYC).", "r²SCAN+U single point, 21 runs (13 atoms): from 11 s (60 k-points, light settings) to 41 s (60 k-points, spin-polarised) on 4 vCPUs (AMD EPYC), summing to 7.5 min.", "r²SCAN+U single point, 48 runs (spin-polarised): from 6 s (13 atoms, 80 k-points, light settings) to 70 s (26 atoms, 160 k-points) on 16 vCPUs, summing to 12 min.", "r²SCAN+U search for the lowest filling of the orbitals, 3 runs (spin-polarised, light settings): from 19 s (26 atoms, 9 k-points) to 99 s (13 atoms, 18 k-points) on 4 vCPUs (AMD EPYC), summing to 3.1 min.", "r²SCAN+U relaxation, 6 runs (13 atoms, spin-polarised): from 13 s (48 k-points, 2 steps) to 21 s (75 k-points, 9 steps) on 16 vCPUs, summing to 97 s.", "r²SCAN+U single point with band energies, 3 runs (26 atoms, 168 k-points, spin-polarised): from 45 s (bands at 53 k-points) to 68 s (bands at 131 k-points) on 16 vCPUs (AMD EPYC), summing to 2.6 min.", "Together these used 5.1 vCPU-hours."]}}